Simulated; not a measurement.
{"formula": "YbRh(CO3)2", "space_group": "P-1", "property": "band gap", "method": {"name": "HSE06, without phonons or spin–orbit coupling", "program": "dft", "known_error": "In our tests HSE06 and r²SCAN disagreed on which magnets are half-metals, as on Co₂MnSi and Co₂FeSi, and we have no test of one spin's gap against measurement."}, "notes": ["HSE06 exaggerates a metal's splitting of the spins, and can make a half-metal of one that really has no such gap, or no moments.", "The calculation keeps the crystal's symmetry, so it could miss a gap that needs orbitals or charges to order, or atoms to pair.", "Spin–orbit coupling, which is left out, can open a gap in a partly filled 4d or 5d shell.", "The remaining notes are on the crystal's structure and ground state.", "r²SCAN binds trivalent Yb too weakly, by about 0.6 eV for each Yb atom beyond its usual error, and divalent YbCl₂ by 0.4, in our tests against measurement. It also puts Yb's filled 4f levels too high, which narrows the gap of a compound of divalent Yb or closes it.", "The magnetic orders were compared without spin–orbit coupling, which is strong on Rh, and can change which is lowest.", "r²SCAN can give a metal moments that are too large, or that the real one lacks, and can choose the wrong order."], "caution": "The crystal's structure or ground state is in some doubt; see the notes after the results.", "structure": {"cell": {"a": 4.863, "b": 5.004, "c": 5.929, "alpha": 91.19, "beta": 112.27, "gamma": 118.35}, "sites": [["Yb", "1a", 0, 0, 0], ["Rh", "1g", 0, 0.5, 0.5], ["C", "2i", 0.5034, 0.2654, 0.7455], ["O", "2i", 0.2379, 0.2672, 0.7447], ["O", "2i", 0.2436, 0.4806, 0.259], ["O", "2i", 0.4843, 0.9829, 0.2433]], "relaxed_in": "r²SCAN", "starting_structure": "a calculated one from the Alexandria database"}, "values": {"band_gap_eV": 0.0, "gap_of_one_spin_eV": 3.42}, "ground_state": {"method": "r²SCAN", "program": "dft", "energy_above_hull_meV_per_atom": 92, "band_gap_eV": 0.0, "band_gap_with_spin_orbit_eV": 0.0, "magnetic_order": "ferromagnetic"}, "notes_on_the_results": {"notes": ["The bands touch, cross or nearly do, so any gap is under 0.05 eV.", "The band edges aren't followed once the gap has closed, so how far the bands overlap or have crossed is unknown.", "It is a half-metal in HSE06: the minority spin has a gap of 3.42 eV, with the Fermi level about 1.2 eV above the gap's lower edge.", "In r²SCAN it is a half-metal too.", "The remaining notes are on the crystal's structure and ground state.", "With an open 4f shell on Yb, the crystal may really have a gap: in our tests r²SCAN left none in NaYbS₂, to which HSE06 gave 2.2 eV."]}, "run_times": {"this_property": ["HSE06 single point with band energies, 2 runs (10 atoms, 180 k-points, bands at 15 k-points, spin-polarised): 1.9 to 2.0 h each on 16 vCPUs (Intel Xeon).", "PBEsol+U single point, 2 runs (10 atoms, 3×3×3 k-mesh, spin-polarised): 7 to 10 s each on 4 vCPUs (AMD EPYC).", "PBEsol+U search for the lowest filling of the orbitals (10 atoms, 3×3×3 k-mesh, spin-polarised, light settings): 43 s on 4 vCPUs (AMD EPYC).", "Together these used 62 vCPU-hours."]}}